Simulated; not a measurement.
{"formula": "NaRhZrO4", "space_group": "Imma", "property": "point defect", "of": {"defect": "Rh on Zr's site"}, "method": {"name": "r²SCAN supercell at one k-point, searched from several starting structures in PBEsol, relaxed in VASP, given its energies by single points in our DFT code, corrected for its size, and set against HSE06's band edges", "program": "VASP 6.6.1 for the supercells' structures, with our DFT code for their energies, our DFT code for the band edges and the permittivity, and pydefect 0.10.1 for the correction", "known_error": "This sort of defect wasn't checked systematically, but donors' levels deeper than 0.1 eV were 0.4 eV from measured ones on average, and anion vacancies' 0.6 eV; formation energies were 0.5 eV off for Schottky and Frenkel pairs, nearly all in halides, and a like calculation of neutral oxygen vacancies was 0.8 eV off. All those tests but the oxygen vacancies' had VASP's energies for the supercells, and not our DFT code's. The cells weren't relaxed again in our DFT code, which would usually change the energies only slightly."}, "notes": ["Charges from +1 to −3 were calculated, in a supercell of 84 atoms whose images lie 10.7 Å apart. There, at one mean-value k-point, away from Γ, VASP relaxed 17 defect structures with PBEsol, and then, with r²SCAN, the best at each charge that the defect held. A relaxation stops, often at its first step in the second functional, once it is predicted to gain under 4 meV more in the first or 8 meV in the second, and that gain is counted. One that runs out of steps may have up to 50 meV left. The size correction (after Kumagai and Oba) uses a static permittivity of 17 to 20 by axis.", "The remaining notes are on the crystal's structure and ground state.", "In our tests on compounds of Rh, Ir, Pd, Pt or Au with oxygen or a halogen, the gap in r²SCAN was typically 30 to 50% narrower than HSE06's, which may itself be too wide."], "caution": "Some of these results are doubtful; see the notes after them.", "values": {"host_band_gap_eV": 3.08, "stable_charges": null, "transition_levels": [{"charges": "0/-1", "above_valence_band_eV": null, "below_conduction_band_eV": null}, {"charges": "-1/-2", "above_valence_band_eV": 2.4, "below_conduction_band_eV": 0.68}], "formation_energy_with_fermi_level_at_valence_band_top_eV": {"0": null, "-1": 0.93, "-2": 3.33}, "formation_energy_with_fermi_level_in_mid_gap_eV": -0.61, "growth_for_these_energies": {"favours_the_defect": "most", "chemical_potentials_from_elements_at_0_K_eV": {"Rh": 0.0, "Zr": -8.17}, "in_equilibrium_with": ["the phases into which the crystal would decompose, in its place", "solid ZrO₂ from the Materials Project", "solid NaRhO₂ from the Materials Project", "solid NaRh₂O₄ from the Materials Project"]}, "opposite_growth": {"chemical_potentials_from_elements_at_0_K_eV": {"Rh": 0.0, "Zr": -7.77}, "in_equilibrium_with": ["the phases into which the crystal would decompose, in its place", "elemental Rh", "solid ZrO₂ from the Materials Project", "solid NaRhO₂ from the Materials Project", "solid Na₂ZrO₃ from the Materials Project"], "adds_to_formation_energy_eV": 0.4}, "unpaired_electrons": {"0": null, "-1": 0, "-2": 1}}, "structure": {"cell": {"a": 6.469, "b": 6.528, "c": 8.451}, "sites": [["Na", "4e", 0, 0.25, 0.6178], ["Rh", "4c", 0.25, 0.25, 0.25], ["Zr", "4a", 0, 0, 0], ["O", "8h", 0, 0.0485, 0.2469], ["O", "8i", 0.2067, 0.25, 0.0043]], "relaxed_in": "r²SCAN", "starting_structure": "a calculated one from the Alexandria database"}, "ground_state": {"method": "r²SCAN", "program": "our DFT code", "energy_above_hull_meV_per_atom": 107, "magnetic_order": "none"}, "notes_on_the_results": {"notes": ["Aligned by the mean electrostatic potential, HSE06's valence-band top lies 1.02 eV below r²SCAN's, and its conduction-band bottom 0.56 eV above r²SCAN's, whose gap is 1.50 eV with the supercell's settings. Unless it is said below, a deep level stays put while those edges move, so its depth changes by that edge's shift.", "The formation energies and levels are from single points in our DFT code with r²SCAN, at the same k-point, on the structures that VASP relaxed: the perfect cell's and the defect's at charges of +1, 0, −1, −2 and −3. The elements' energies are our DFT code's too, as the chemical potentials are. The structures, the spins, the orbitals that decide which states count and the relaxation that follows a capture are VASP's. So are r²SCAN's own gap and band edges above, and the energy by which the perfect crystal traps a carrier, which therefore compares only roughly with the energies here.", "It isn't known whether the defect can turn positive.", "At a charge of −1, it has 6 O at 2.07 Å, where Zr had 6 O at 2.11 Å. At a charge of −2, with one unpaired electron and 78% of the atoms' spin on one Rh, it has 6 O at 2.06 to 2.08 Å, where Zr had 6 O at 2.11 Å. At a charge of 0, with one unpaired electron, it has 6 O at 2.05 Å, where Zr had 6 O at 2.11 Å. At a charge of −3, it has 6 O at 2.05 to 2.10 Å, where Zr had 6 O at 2.11 Å, and 2 O atoms have moved 0.8 Å off their sites.", "These energies put the crystal 107 meV per atom above its competing phases of other formulas, so it is taken as level with them, which narrows the chemical potentials' range or fixes them.", "Where Rh has a partly filled d or f shell, its levels are less sure, since r²SCAN misplaces such a shell. Not every starting structure settled in the search for a distortion that traps a hole at a charge of −3, so a lower state at a charge of −2 may have been missed.", "This method gives each carrier all of its band edge's move from r²SCAN to HSE06, or none of it, though a carrier may really take a part. Carriers that several atoms near the defect share are given none, which may leave the calculated state too low at a charge of +1 and 0. Carriers in a wide orbital are given all of it, which raises the calculated state by 1.0 eV at a charge of +1, and may be too much. So the energy at a charge of +1 or 0 turns on that, and isn't settled. That leaves the list of stable charges and the level (0/−1) unsettled.", "At a charge of −2 the search for a trapped hole found one that is bound, but its level reached the gap's other edge, where this method can't follow it.", "At a charge of −3, but for the move of the conduction-band bottom to HSE06's, electrons are bound hardly more deeply than in the perfect crystal, if at all, and may lie on the host. So that charge isn't counted. Whether a charge more negative than −2 is stable isn't known, since that turns on an energy that this method can't give.", "O₂ is taken as no richer than at 1000 K and 1 bar, and all else is at 0 K. With the Fermi level near enough to the conduction-band bottom its energy is below zero, so it would form until it had pushed the Fermi level back. No growth is in equilibrium with so unstable a crystal. Its own atoms' chemical potentials are on average 0.11 eV higher than those that are used, and one element's may be many times that, which would shift the formation energies, but not the levels.", "By this method, the last electron at a charge of −2 is bound hardly more deeply, if at all, than one that traps itself in the perfect crystal, which gains at least 0.78 eV with its self-interaction avoided. So it may belong or pass to the host, and that charge may not be stable. Each charge's spin was chosen at a k-point that splits degenerate levels, and in PBEsol unless another came close there, so a higher one may be the true one. Only the nearest neighbours are listed, so longer bonds may be left out. In such a compound of Rh, HSE06's gap may be too wide as well as too narrow, and the levels' depths err with it. The edges' error also passes into the formation energies of charged states, and of those with a shallow or localised carrier.", "At one or more charges, the potentials at the distant atoms, on which the correction for the supercell's size is aligned, disagree among themselves. So that correction is unusually uncertain there, and the values that it's likeliest to spoil aren't given.", "At some charges this defect may be lower with a carrier that traps itself beside it, since such a trap wasn't sought at every charge. So the values that this is likeliest to change aren't given, and the others are for the structures that were found."]}, "run_times": {"this_property": ["Our DFT code, r²SCAN single point (14 atoms, 4×4×4 k-mesh): 6 s on 4 vCPUs (Intel Xeon).", "Our DFT code, HSE06 single point with band energies (14 atoms, 4×4×4 k-mesh, bands at 4 k-points): 80 s on 16 vCPUs (Intel Xeon).", "Our DFT code, r²SCAN single point with band energies (14 atoms, 5×5×5 k-mesh, bands at 4 k-points): 10 s on 4 vCPUs (Intel Xeon).", "Our DFT code, r²SCAN DFPT Γ-point phonons, permittivity and Born charges with their ground state (14 atoms, 96 k-points, further k-points of its own for the field's response): 65 s on 16 vCPUs (Intel Xeon).", "pydefect, finite-size charge corrections, 30 runs: 2 to 3 s each on 4 vCPUs (AMD EPYC), summing to 77 s.", "Our DFT code, r²SCAN single point, 6 runs (84 atoms, 1 k-point): from 26 s (charged cell) to 2.5 min (spin-polarised) on 4 vCPUs (Intel Xeon), summing to 8.1 min.", "Its runs, timed or not, include those on the perfect crystal, and any on an element, but not those behind its hull of competing phases."]}}